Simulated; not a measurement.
{"formula": "Re3N", "space_group": "P-6m2", "property": "electron–phonon coupling and superconductivity", "method": {"name": "Harmonic phonons and their coupling to the electrons by linear response in PBEsol, with spin–orbit coupling, and then the isotropic Eliashberg equations, with an assumed μ* of 0.13, the conventional value (arXiv:cond-mat/9604124), which we take at the phonons' root mean square energy", "program": "dft", "known_error": "In our tests on 11 heavy superconductors it gave 0.4 to 3.4 times the measured transition temperatures, and typically 0.8 times."}, "notes": ["The mesh of phonons stands for a supercell 11 Å wide. The electrons' smearing of 0.4 eV, with which the phonons were calculated, can hide a weak charge-density wave. For the sums over the Fermi surface, the phonons and their coupling were interpolated onto a much denser mesh.", "Our own script gets the gap at 0 K, which is Δ and not 2Δ, from the isotropic transition by Mitrović's fit, the coherence length from that gap, and the penetration depth from λ and the plasma energy, as means over directions for a crystal without defects.", "It's in PBEsol since we don't run r²SCAN's linear response with spin–orbit coupling."], "caution": "Some of these results are doubtful; see the notes after them.", "values": {"electron_phonon_coupling_lambda": 0.46, "lambda_by_the_element_that_moves": {"Re": 0.36, "N": 0.1}, "three_lowest_branches_share_of_lambda_percent": 33, "most_strongly_coupled_share_of_the_zone_that_gives_half_of_lambda_percent": 45, "superconducting_temperature_K": 1.2, "superconducting_temperature_at_other_mu_star_K": {"0.10": 2.2, "0.16": 0.55}, "superconducting_temperature_anisotropic_K": 1.4, "superconducting_temperature_by_mcmillans_formula_K": 1.4, "superconducting_temperature_by_allen_and_dynes_formula_K": 1.4, "superconducting_gap_meV": 0.18, "gap_spread_percent": 54, "london_penetration_depth_nm": 39, "coherence_length_nm": 490, "sommerfeld_coefficient_with_phonon_enhancement_mJ_per_K2_per_mol_of_formula_units": 6.1, "states_of_both_spins_at_fermi_level_per_eV_per_atom": 0.44, "plasma_energy_eV": 6.1, "root_mean_square_fermi_speed_1e6_m_per_s": 0.62, "coupling_weighted_logarithmic_mean_phonon_energy_meV": 25, "coupling_weighted_root_mean_square_phonon_energy_meV": 34, "lambda_times_mean_square_phonon_energy_meV2": 530, "phonon_energy_below_which_half_of_lambda_lies_meV": 22, "highest_phonon_energy_meV": 76}, "structure": {"cell": {"a": 2.813, "c": 7.131}, "sites": [["Re", "1a", 0, 0, 0], ["Re", "2h", "1/3", "2/3", 0.3014], ["N", "1b", 0, 0, 0.5]], "relaxed_in": "r²SCAN", "starting_structure": "a calculated one from the Materials Project"}, "ground_state": {"method": "r²SCAN", "program": "dft", "energy_above_hull_meV_per_atom": 0, "magnetic_order": "none"}, "notes_on_the_results": {"notes": ["The values aren't for the structure given, but for the one to which it relaxes again in PBEsol without spin–orbit coupling, where its volume is 1.1% smaller.", "The anisotropic transition temperature is from equations that let the gap vary over the Fermi surface, and follow the density of states away from the Fermi level. At a quarter of that temperature, the middle 90% of the states at the Fermi level have gaps of 0.15 to 0.26 meV, a spread of 54% of their mean.", "With an eighth of the points on the mesh for the Fermi surface, λ comes out within 1%, and the transition within 0.1 K. The full mesh's density of states is within 3% of the converged one. The phonons' own mesh wasn't refined."]}, "run_times": {"this_property": ["PBEsol single point (4 atoms, 256 k-points): 2 s on 4 vCPUs (AMD EPYC).", "PBEsol relaxation, 2 runs (4 atoms, 6 steps): 12 s (1,014 k-points) and 15 s (5,760 k-points) on 4 vCPUs.", "PBEsol+SOC DFPT electron–phonon coupling with its ground state, Boltzmann resistivity and Eliashberg equations (4 atoms, 864 k-points, 32-point q-mesh, 16,384-point fine k- and q-mesh): 16 min on 60 vCPUs (AMD EPYC).", "Together these used 16 vCPU-hours."]}}